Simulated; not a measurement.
{"formula": "Nb3SI4Br3", "space_group": "P3m1", "property": "relaxed structure and formation energy", "method": {"name": "r²SCAN+rVV10", "program": "dft", "known_error": "On layered crystals in our tests, it missed measured formation enthalpies by 0.08 eV per atom and volumes by 1.9% on average. Its competing phases and elements may have used any of our builds. Put on one zero, their energies agreed within 0.13 meV per atom in nine of ten, but about one magnetic run in fifty ended in another state."}, "notes": ["A learned potential took the relaxation's first steps, and DFT finished it. No distortion of lower symmetry was looked for, except any that an order of spins or orbitals brings, so the crystal may be unstable against one.", "The values with spin–orbit coupling rest on a further run, with no atom moved. All the others leave it out.", "The hull is built from a list of measured and predicted phases of these elements, in the same method. Most of those were relaxed by a learned potential and then loosely by DFT, which in a few left the potential's cell as it was.", "In our tests the cohesive energies of 22 transition metals missed by 0.4 eV per atom on average, and a compound carries its elements' errors in proportion.", "A label such as I1 counts that element's sites, in the structure's order.", "Our list of phases has no other structure of this formula, so none was compared."], "caution": "Some of these results are doubtful; see the notes after them.", "values": {"formation_energy_eV_per_atom": -0.961, "energy_above_hull_meV_per_atom": 0, "cohesive_energy_eV_per_atom": 4.02, "band_gap_eV": 0.9, "gap_is_direct": false, "least_direct_gap_eV": 0.91, "density_g_per_cm3": 5.57, "volume_Å3_per_atom": 28.69, "magnetic_order": "none", "formation_energy_with_spin_orbit_eV_per_atom": -0.952, "band_gap_with_spin_orbit_eV": 0.83, "least_direct_gap_with_spin_orbit_eV": 0.83, "dimensions_of_bonding": 2, "is_polar": true, "nearest_neighbours_Å": {"Nb–S": 2.4, "Nb–Br": 2.56, "Nb–I": 2.9}, "neighbours": {"Nb": "1 S at 2.40 Å, 2 Br at 2.56 Å, 2 Nb at 2.89 Å and 3 I (2 at 2.90 and 1 at 3.03 Å) [NbSBr₂I₃ octahedron, angles 79 to 108°]", "S": "3 Nb at 2.40 Å", "I1": "3 Nb at 3.03 Å", "I2": "2 Nb at 2.90 Å (103° apart)", "Br": "2 Nb at 2.56 Å (69° apart)"}, "lowest_mixture_of_other_formulas": [{"formula": "Nb3SI7", "space_group": "P6_3mc", "share_of_atoms": 0.571, "formation_energy_eV_per_atom": -0.774, "structure_is_by_analogy": true}, {"formula": "Nb3SBr7", "space_group": "P3m1", "share_of_atoms": 0.429, "formation_energy_eV_per_atom": -1.196, "structure_is_from": "the Materials Project"}], "energy_above_that_mixture_meV_per_atom": -7}, "structure": {"cell": {"a": 7.447, "c": 6.57}, "sites": [["Nb", "3d", 0.1294, 0.8706, 0], ["S", "1a", 0, 0, 0.263], ["I", "1b", "1/3", "2/3", 0.7716], ["I", "3d", 0.5028, 0.4972, 0.2402], ["Br", "3d", 0.8351, 0.1649, 0.7446]], "relaxed_in": "r²SCAN+rVV10", "before_relaxation": {"source": "a calculated one, made by putting other elements into a structure from the Materials Project or the Crystallography Open Database and relaxing it with the learned potential PET-OMat", "space_group": "P3m1", "cell": {"a": 7.535, "c": 7.193}, "sites": [["Nb", "3d", 0.1296, 0.8704, 0], ["S", "1a", 0, 0, 0.2406], ["I", "1b", "1/3", "2/3", 0.791], ["I", "3d", 0.5028, 0.4972, 0.2191], ["Br", "3d", 0.8381, 0.1619, 0.7618]]}}, "notes_on_the_results": {"notes": ["Through its 1 S, 3 I and 2 Br, Nb shares edges with 4 Nb.", "The strongest bonds, judged by their lengths, form layers, and the shortest contact between those is S–Br at 3.81 Å.", "The formation energy is relative to bcc Nb, orthorhombic S₈, solid I₂ and solid Br₂.", "The relaxed crystal is itself among the listed phases, one from OQMD.", "No lower state came from starting with parallel or opposed spins.", "The band gap is indirect, from a point near k = (0.29, 0, 0.13) to Γ. The least direct gap lies at Γ. Here k is in the reciprocal axes of the conventional cell.", "At its size, the gap in r²SCAN+rVV10 is typically 20 to 40% too narrow, by our tests, and can be under half the real one."]}, "run_times": {"relaxation_and_ground_state": ["The learned potential PET-MAD, first guess at the structure, which DFT may not use (11 atoms): 13 s on 4 vCPUs (AMD EPYC).", "r²SCAN+rVV10 single point, 5 runs (11 atoms): from 14 s (48 k-points, light settings) to 47 s (36 k-points, spin-polarised) on 4 vCPUs (Intel Xeon), summing to 2.4 min.", "r²SCAN+rVV10 relaxation, 2 runs (11 atoms): 14 s (150 k-points, 2 steps) and 39 s (80 k-points, 7 steps) on 16 vCPUs (Intel Xeon).", "r²SCAN+rVV10 single point with band energies (11 atoms, 5×5×5 k-mesh, bands at 79 k-points): 22 s on 16 vCPUs (Intel Xeon).", "r²SCAN+rVV10 single point with band energies (11 atoms, 5×5×5 k-mesh, bands at 19 k-points): 37 s on 4 vCPUs (Intel Xeon).", "r²SCAN+rVV10+SOC single point with band energies (11 atoms, 48 k-points, bands at 8 k-points): 33 s on 16 vCPUs (Intel Xeon).", "Together these used 42 vCPU-minutes."]}}